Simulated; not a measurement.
{"formula": "Sn5As4S", "space_group": "I4/mmm", "property": "plasma frequency and Fermi velocity", "method": {"name": "r²SCAN", "program": "The DFT code and BoltzTraP2 26.3.1", "known_error": "In our tests on 28 metals, its plasma frequencies missed the measured ones by 13% in the median and were mostly too high, most of all in the magnets Fe and FeSn, at 1.7 and 2.6 times the measured."}, "notes": ["BoltzTraP2 interpolated the bands from 572 irreducible k-points. The sums over the Fermi surface are at 300 K, without spin–orbit coupling. The plasma frequency is Drude's, unscreened. All electrons are taken to have one mean free path λ, which isn't calculated. Correlations that make electrons heavier are left out."], "values": {"plasma_frequency_eV": 6.74, "rms_fermi_velocity_1e5_m_per_s": 10.8, "resistivity_times_mean_free_path_1e-16_ohm_m2": 12.4, "lowest_plasma_frequency_eV": 6.08, "highest_plasma_frequency_eV": 7.05, "resistivity_times_mean_free_path_along_best_axis_1e-16_ohm_m2": 11.7, "resistivity_times_mean_free_path_along_worst_axis_1e-16_ohm_m2": 14.1}, "structure": {"cell": {"a": 4.062, "c": 28.93}, "sites": [["Sn", "2a", 0, 0, 0], ["Sn", "4e", 0, 0, 0.1998], ["Sn", "4e", 0, 0, 0.3989], ["As", "4e", 0, 0, 0.0996], ["As", "4e", 0, 0, 0.2999], ["S", "2b", 0, 0, 0.5]], "relaxed_in": "r²SCAN", "starting_structure": "a calculated one from the Alexandria database"}, "ground_state": {"method": "r²SCAN", "program": "dft", "energy_above_hull_meV_per_atom": 52, "magnetic_order": "none"}, "notes_on_the_results": {"notes": ["The plasma frequency is 7.05 eV in the ab plane and 6.08 along c, with a root mean square of 6.74. On their own k-mesh, these sums have 0.36 states per eV and atom at the Fermi level.", "The resistivity times λ is 11.7 × 10⁻¹⁶ Ω m² in the ab plane and 14.1 along c, with a harmonic mean of 12.4."]}, "run_times": {"this_property": ["r²SCAN single point with band energies (10 atoms, 200 k-points, bands at 45 k-points): 17 s on 4 vCPUs (AMD EPYC).", "r²SCAN single point with band energies, 6 runs (10 atoms, 200 k-points): from 10 s (bands at 106 k-points) to 23 s (bands at 320 k-points) on 16 vCPUs (AMD EPYC), summing to 99 s.", "BoltzTraP2, band interpolation and Boltzmann transport, 4 runs (10 atoms, 5 bands): from 11 s (45 irreducible k-points) to 16 s (572 irreducible k-points) on 4 vCPUs (AMD EPYC), summing to 52 s.", "Together these used 31 vCPU-minutes."]}}